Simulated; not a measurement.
{"what": "The passage of one W atom through monolayer 1H-MoSe₂ with one Se vacancy in the upper face.", "series": ["Metals through monolayer 1H-MoSe₂ with one Se vacancy in the upper face (the metal changes)", "W through openings in monolayer 1H-MoSe₂ (the opening changes)", "W through sheets with one chalcogen vacancy in the upper face (the sheet changes)"], "method": "Plane-wave PAW DFT in our DFT code, with a smooth cutoff about 450 eV, Gaussian smearing of 0.01 eV, a dipole correction and a search for lower electronic states at each minimum and top. Structures, and every value that names no other method, are from r²SCAN+rVV10 on Γ alone, at its own lattice constant. The values of HSE06+rVV10, rev-vdW-DF2, RPBE are single points at those structures, and not their own minima or saddles. HSE06's rVV10 has our DFT code's own fitted damping. RPBE has no dispersion. Each value under energies includes the change that r²SCAN+rVV10 gave on a Γ-centred 3×3 k-mesh. The periodic cell is neutral, with one guest, and the sheet free-standing, with no substrate, metal film or field. Energies are static, with no zero-point or thermal terms, and with collinear spin and no spin–orbit coupling.", "search": "The learned potential PET-MAD-S 1.6 proposed the structures: it dropped the atom on up to ten spots of each face (or of one, where they're alike) and put it at 16 random places in the sheet, all within 2.5 Å of the defect's middle, and relaxed 14 ways through, of which 2 had their minima relaxed in DFT. The minima and tops given here were then relaxed in r²SCAN+rVV10, with every atom free and the cell fixed, the tops by a climbing elastic band. The atom was also dropped into the widest channel, and straight over the potential's best landing, in r²SCAN+rVV10 itself. The path is the lowest over all those hops, which may be joined through copies by symmetry. Hops that looked far lower than the highest weren't climbed. No path was tried on which the atom stays behind in place of one of the sheet's, so a lower route may exist.", "lab_check": "The barriers are unchecked, as we found no measured one for a metal's passage through a known opening. Against related measurements, mostly on supported sheets or bulk crystals, r²SCAN+rVV10 missed two of our marks. Taking a top under the free atom's energy plus 0.3 eV as passable, it gave 4 of 5 reported outcomes (3 of them inferred with DFT's help), but not the only one that was blocked, Au at bilayer silica. For K on graphene it gave a binding 46% (0.46 eV) stronger, and a height just over 7% lower, than those on graphite, against marks of 25% and 7%. It met our marks on 6 bond lengths in graphene's holes (1.2% off on average; 4 are EXAFS fits of N-doped carbon powders) and on adatoms' sites and magnetism (5 of 6 right, but not Co's site).", "known_errors": "The search can miss a lower path or minimum. A second one, with other random starts and twice the effort, moved 5 of 58 random cases' barriers by over 0.1 eV: one down by 0.4 eV (53%), and four up by 8 to 14%. Another learned potential led DFT to a barrier over 0.1 eV lower in 2 of 27 (by 4 to 5%), and to such a deeper minimum in 1 of 28 (by 7% of its binding). Cells about twice as large moved 10 barriers by 0.05 eV on average (1.5% of their mean, but 45% of the smallest), and their binding energies by up to 7%, though the cases that depend most on the k-mesh weren't among them. In 4 cases VASP, on the same structures, differed by up to 0.02 eV in the barrier (at most 8%) and up to 0.13 eV in the binding energy (29% of that one).", "definitions": "A minimum counts if the guest has pulled none of the sheet's atoms from its place and lies within 3.3 Å of the defect's axis, or else only where no other was found. A landing is the lowest such one that an atom dropped from that side relaxed into, which can lie within the sheet, or at which the proposed paths stopped at over 2.2 Å from the middle on that side, if the way from there has the same top. A barrier is the path's top over that landing, so it leaves out the energy to get away again afterwards. The binding energy is the free atom's and the empty sheet's, less that of the deepest minimum that counts, which needn't lie on the path. A height is over the sheet's middle plane, as that lies about the atom. The solid metal is bcc W.", "empty_sheet": {"cell": "Mo27Se53", "unstrained_lattice_constant_A": 3.304, "faces_are_alike": false, "widest_straight_channel_radius_to_the_nuclei_A": 1.83, "cell_moment_muB": {"r²SCAN+rVV10": 0.0, "HSE06+rVV10": 0.0, "rev-vdW-DF2": 0.0, "RPBE": 0.0}, "highest_filled_and_lowest_empty_level_from_the_upper_vacuum_eV": {"r²SCAN+rVV10": [-5.6, -4.42], "HSE06+rVV10": [-5.84, -4.23]}, "about": "This is the lowest form that was found from starts near the plain cut. One whose atoms have hopped to other sites could be lower.", "largest_move_as_the_opening_relaxed_A": 0.16}, "free_atom_moment_muB": {"r²SCAN+rVV10": 6.0, "HSE06+rVV10": 6.0, "rev-vdW-DF2": 6.0, "RPBE": 6.0}, "outcome": "In r²SCAN+rVV10 the cell's moment is 0 μB at the upper landing and 4 at the top, so the barrier assumes that the spin changes freely on the way.", "energies": {"barrier_from_above_eV": {"r²SCAN+rVV10": 3.81, "HSE06+rVV10": 4.01, "rev-vdW-DF2": 4.15, "RPBE": 3.69}, "barrier_from_below_eV": {"r²SCAN+rVV10": 2.48, "HSE06+rVV10": 2.46, "rev-vdW-DF2": 2.85, "RPBE": 2.54}, "binding_energy_eV": {"r²SCAN+rVV10": 5.02, "HSE06+rVV10": 5.38, "rev-vdW-DF2": 5.51, "RPBE": 4.21}, "top_over_the_free_atom_eV": {"r²SCAN+rVV10": -1.21, "HSE06+rVV10": -1.37, "rev-vdW-DF2": -1.36, "RPBE": -0.52}, "deepest_minimum_over_the_solid_metal_eV": {"r²SCAN+rVV10": 3.34}, "top_over_the_solid_metal_eV": {"r²SCAN+rVV10": 7.15}, "deepest_minimum_over_an_adatom_on_the_perfect_sheet_eV": {"r²SCAN+rVV10": -3.43, "HSE06+rVV10": -3.81, "rev-vdW-DF2": -3.77, "RPBE": -3.23}, "top_over_an_adatom_on_the_perfect_sheet_eV": {"r²SCAN+rVV10": 0.37, "HSE06+rVV10": 0.19, "rev-vdW-DF2": 0.38, "RPBE": 0.46}}, "agreement": {"barrier_from_above": "The 4 functionals span 0.46 eV (12% of r²SCAN+rVV10's value), and agree on the sign.", "binding_energy": "The 4 functionals span 1.30 eV (26% of r²SCAN+rVV10's value), and agree on the sign.", "top_over_the_free_atom": "The 4 functionals span 0.85 eV (70% of r²SCAN+rVV10's value), and agree on the sign."}, "rates": {"about": "log₁₀ of the passages a second of an atom at the upper landing, by Arrhenius's law with an assumed, and not calculated, attempt frequency of 10¹³ per second. It leaves out getting away on the far side, and the atom's leaving by easier ways.", "at_100_C": {"r²SCAN+rVV10": -38.5, "HSE06+rVV10": -41.2, "rev-vdW-DF2": -43.1, "RPBE": -36.8, "spread_in_decades": 6.2}, "at_400_C": {"r²SCAN+rVV10": -15.5, "HSE06+rVV10": -17.0, "rev-vdW-DF2": -18.1, "RPBE": -14.6, "spread_in_decades": 3.4}}, "landing_from_above": {"height_A": 1.08, "nearest_neighbours_A": {"Mo": [2.41, 2.41, 2.77, 3.27], "Se": [2.63, 2.68, 2.69]}, "guest_hirshfeld_moment_muB": 0.0, "guest_bader_charge_e": 0.53, "largest_move_of_a_sheet_atom_A": 0.48, "cell_moment_muB": {"r²SCAN+rVV10": 0.0, "HSE06+rVV10": 0.0, "rev-vdW-DF2": 0.0, "RPBE": 0.0}, "highest_filled_and_lowest_empty_level_from_the_upper_vacuum_eV": {"r²SCAN+rVV10": [-5.08, -4.35], "HSE06+rVV10": [-5.36, -4.23]}}, "landing_from_below": {"height_A": -1.31, "nearest_neighbours_A": {"Mo": [2.28, 2.98, 2.98], "Se": [2.38, 2.38, 2.62, 2.97]}, "guest_hirshfeld_moment_muB": 0.66, "guest_bader_charge_e": 0.87, "sheet_bonds_opened": ["Mo–Se from 2.51 to 3.81 Å", "Mo–Se from 2.51 to 3.81 Å"], "largest_move_of_a_sheet_atom_A": 0.77, "cell_moment_muB": {"r²SCAN+rVV10": 2.0, "HSE06+rVV10": 2.0, "rev-vdW-DF2": 0.0, "RPBE": 0.0}, "about_the_moments": "On the finer k-mesh r²SCAN+rVV10 gives the cell 0.0 μB, so these moments, and the splitting of any levels, come partly from the coarser one.", "highest_filled_and_lowest_empty_level_from_the_upper_vacuum_eV": {"r²SCAN+rVV10": [-5.03, -4.64], "HSE06+rVV10": [-5.35, -4.47]}}, "top_of_the_path": {"height_A": -3.01, "nearest_neighbours_A": {"Se": [2.42, 2.42, 2.46]}, "guest_hirshfeld_moment_muB": 3.46, "guest_bader_charge_e": 0.74, "largest_move_of_a_sheet_atom_A": 0.2, "cell_moment_muB": {"r²SCAN+rVV10": 4.0, "HSE06+rVV10": 4.0, "rev-vdW-DF2": 4.0, "RPBE": 4.0}, "highest_filled_and_lowest_empty_level_from_the_upper_vacuum_eV": {"r²SCAN+rVV10": [-4.96, -4.57], "HSE06+rVV10": [-5.22, -4.42]}, "energy_of_bending_the_sheet_alone_eV": 0.37}, "lower_minimum_with_an_atom_of_the_sheet_out_of_its_place": {"under_the_deepest_that_counts_eV": 0.67, "height_A": -0.1, "from_the_axis_A": 1.85, "nearest_neighbours_A": {"Se": [2.5, 2.53, 2.53, 2.56, 2.56], "Mo": [2.55, 3.16, 3.18, 3.32, 3.33, 3.34, 3.34]}, "sheet_bonds_opened": ["Mo–Se from 2.49 to 3.63 Å", "Mo–Se from 2.52 to 3.03 Å", "Mo–Se from 2.51 to 4.75 Å", "Mo–Se from 2.51 to 4.73 Å"]}, "path": {"about": "From above to below, in r²SCAN+rVV10, without the finer mesh. Energies count from the landing from above, and the images' include the smearing's entropy.", "steps": [{"minimum_eV": 0.0, "height_A": 1.08, "nearest_neighbours_A": {"Mo": [2.41, 2.41, 2.77, 3.27], "Se": [2.63, 2.68, 2.69]}}, {"hop": "climbed", "top_eV": 1.58, "images_height_A": [1.08, 1.55, 1.67, 1.24, 1.1, 1.09, 1.02, 0.52, 0.1], "images_eV": [0.0, 0.23, 0.59, 0.06, 0.43, 0.46, 0.09, 1.58, 1.17], "images_cell_moment_muB": [0, 0, 0, 0, 0, 0, 0, 0, 0], "its_dips_relaxed": [{"minimum_eV": 0.0, "height_A": 1.08, "nearest_neighbours_A": {"Mo": [2.41, 2.41, 2.77, 3.27], "Se": [2.63, 2.68, 2.69]}}, {"minimum_eV": 0.0, "height_A": 1.08, "nearest_neighbours_A": {"Mo": [2.41, 2.41, 2.76, 3.27], "Se": [2.64, 2.68, 2.69]}}]}, {"minimum_eV": 1.17, "height_A": 0.1, "nearest_neighbours_A": {"Mo": [2.39, 2.39, 2.48], "Se": [2.5, 2.54, 2.54, 2.65, 2.65]}}, {"hop": "climbed", "top_eV": 2.27, "images_height_A": [0.1, -0.09, -0.49, -0.9, -0.88, -0.91, -1.56], "images_eV": [1.17, 1.64, 2.27, 0.68, 2.11, 1.98, 1.7], "images_cell_moment_muB": [0, 0, 0, 0, 0, 0, 0], "its_dips_relaxed": [{"minimum_eV": 0.45, "height_A": -0.92, "nearest_neighbours_A": {"Se": [2.33, 2.51, 2.52, 2.64], "Mo": [2.52, 2.54, 2.96, 3.08]}}]}, {"minimum_eV": 1.7, "height_A": -1.56, "nearest_neighbours_A": {"Mo": [2.33, 2.87, 2.88], "Se": [2.38, 2.38, 2.64, 2.71]}}, {"hop": "climbed", "top_eV": 3.82, "images_height_A": [-1.56, -1.78, -1.76, -1.77, -2.89, -3.01, -3.21, -1.88, -1.31], "images_eV": [1.7, 1.41, 0.77, 2.31, 3.76, 3.82, 3.54, 1.77, 1.32], "images_cell_moment_muB": [0.0, 0.0, 0.0, 0.0, 4.0, 4.0, 6.0, 2.0, 2.0], "its_dips_relaxed": [{"minimum_eV": 0.49, "height_A": -1.83, "nearest_neighbours_A": {"Se": [2.28, 2.57, 2.63], "Mo": [2.56, 2.6, 3.07]}}]}, {"minimum_eV": 1.32, "height_A": -1.31, "nearest_neighbours_A": {"Mo": [2.28, 2.98, 2.98], "Se": [2.38, 2.38, 2.62, 2.97]}}], "crosses_this_far_from_the_axis_A": 1.9}, "structures": {"about": "Cartesian positions in Å, from r²SCAN+rVV10, of the guest and of 24 of the sheet's atoms about its way.", "cell": [[14.866, 8.583, 0.0], [-14.866, 8.583, 0.0], [0.0, 0.0, 17.0]], "empty": ["Mo 3.26 -1.88 -0.04", "Mo 1.57 0.90 -0.10", "Se 3.19 0.00 1.62", "Se 3.29 0.02 -1.70", "Mo -1.57 0.90 -0.10", "Se 0.00 0.00 -1.81", "Se -1.60 2.76 1.62", "Se -1.66 2.84 -1.70", "Mo 0.00 3.77 -0.04", "Se 1.60 2.76 1.62", "Se 1.66 2.84 -1.70", "Mo -1.64 -4.75 0.00", "Mo -3.26 -1.88 -0.04", "Se -1.59 -2.76 1.62", "Se -1.63 -2.86 -1.70", "Mo 1.64 -4.75 0.00", "Mo 0.00 -1.81 -0.10", "Se 1.59 -2.76 1.62", "Se 1.63 -2.86 -1.70", "Se -4.91 -2.83 1.65", "Se -4.95 -2.86 -1.65", "Mo -4.93 0.95 0.00", "Se -3.19 0.00 1.62", "Se -3.29 0.02 -1.70"], "landing_from_above": ["W -0.62 -0.36 1.07", "Mo 3.31 -1.97 -0.04", "Mo 1.60 0.92 0.03", "Se 3.20 -0.08 1.67", "Se 3.26 -0.01 -1.64", "Mo -1.86 1.28 -0.20", "Se -0.10 -0.06 -1.49", "Se -1.70 2.97 1.62", "Se -1.68 3.10 -1.87", "Mo -0.06 3.85 -0.05", "Se 1.53 2.81 1.67", "Se 1.62 2.83 -1.64", "Mo -1.61 -4.77 0.00", "Mo -3.30 -1.91 0.03", "Se -1.56 -2.80 1.68", "Se -1.71 -2.92 -1.72", "Mo 1.73 -4.85 -0.06", "Mo 0.18 -2.25 -0.20", "Se 1.72 -2.96 1.62", "Se 1.84 -3.00 -1.87", "Se -4.93 -2.85 1.71", "Se -4.95 -2.86 -1.62", "Mo -4.94 0.99 0.00", "Se -3.21 0.05 1.68", "Se -3.39 -0.02 -1.72"], "landing_from_below": ["W 0.00 -2.70 -1.39", "Mo 3.33 -1.90 -0.07", "Mo 1.63 0.91 -0.09", "Se 3.21 -0.03 1.62", "Se 3.35 0.04 -1.70", "Mo -1.63 0.91 -0.09", "Se 0.00 -0.11 -1.78", "Se -1.59 2.75 1.63", "Se -1.67 2.85 -1.71", "Mo 0.00 3.76 -0.04", "Se 1.59 2.75 1.63", "Se 1.67 2.85 -1.71", "Mo -1.79 -4.74 -0.16", "Mo -3.33 -1.90 -0.07", "Se -1.69 -2.83 1.63", "Se -2.23 -3.03 -2.14", "Mo 1.79 -4.74 -0.16", "Mo 0.00 -1.37 0.46", "Se 1.69 -2.83 1.63", "Se 2.23 -3.03 -2.14", "Se -4.94 -2.84 1.65", "Se -5.11 -2.86 -1.61", "Mo -4.95 0.95 0.03", "Se -3.21 -0.03 1.62", "Se -3.35 0.04 -1.70"], "top_of_the_path": ["W -1.75 -1.01 -3.16", "Mo 3.28 -1.90 -0.04", "Mo 1.60 0.92 -0.11", "Se 3.18 0.00 1.61", "Se 3.34 0.02 -1.69", "Mo -1.59 1.00 -0.19", "Se 0.07 0.04 -1.86", "Se -1.59 2.75 1.60", "Se -1.67 2.93 -1.75", "Mo 0.00 3.79 -0.04", "Se 1.59 2.76 1.61", "Se 1.69 2.88 -1.69", "Mo -1.65 -4.82 -0.01", "Mo -3.27 -1.89 -0.14", "Se -1.58 -2.77 1.50", "Se -1.59 -3.02 -1.81", "Mo 1.64 -4.75 0.00", "Mo 0.07 -1.88 -0.19", "Se 1.58 -2.75 1.60", "Se 1.70 -2.91 -1.75", "Se -4.87 -2.81 1.59", "Se -4.99 -2.88 -1.70", "Mo -5.00 0.99 -0.01", "Se -3.19 0.01 1.50", "Se -3.41 0.13 -1.81"]}, "run_times": ["relaxation with r²SCAN+rVV10 in our DFT code (3 atoms): 7 s on 8 vCPUs (AMD EPYC).", "starting structures, relaxed by the learned potential PET-MAD-S 1.6 (80 atoms): 46 s on 4 vCPUs (AMD EPYC).", "r²SCAN+rVV10 relaxations in our DFT code, with searches for lower electronic states, 37 runs (80 to 81 atoms): 147 to 2,375 s each on 16 vCPUs (AMD EPYC, Intel Xeon).", "a search for resting places and paths, by the learned potential PET-MAD-S 1.6 (81 atoms): 1,744 s on 8 vCPUs (AMD EPYC).", "r²SCAN+rVV10 climbing elastic band in our DFT code, with a search for lower electronic states at its top, 9 runs (81 atoms): 770 to 9,603 s each on 16 vCPUs (AMD EPYC).", "single points in our DFT code, with searches for lower electronic states, by r²SCAN+rVV10, rev-vdW-DF2, RPBE, 5 runs (1 to 81 atoms): 36 to 1,622 s each on 16 vCPUs (AMD EPYC).", "HSE06+rVV10 single point in our DFT code, started from r²SCAN+rVV10's, with searches for lower electronic states, 4 runs (1 to 81 atoms): 16 to 76 s each on one H200.", "single points in our DFT code, with searches for lower electronic states, by r²SCAN+rVV10 (80 atoms): 215 s on 16 vCPUs (AMD EPYC).", "HSE06+rVV10 single point in our DFT code, started from r²SCAN+rVV10's, with searches for lower electronic states (80 atoms): 50 s on one H100.", "r²SCAN+rVV10 relaxation of the solid metal in our DFT code (1 atoms): 9 s on 8 vCPUs (AMD EPYC)."]}